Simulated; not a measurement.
{"formula": "Ca3MgSn2", "space_group": "Ibam", "property": "effective masses", "method": {"name": "r²SCAN without spin–orbit coupling or phonons, as the bare bands' conductivity masses, averaged over each edge's carriers at 300 K", "program": "The DFT code and BoltzTraP2 26.3.1", "known_error": "In our tests against HSE06 with spin–orbit coupling, r²SCAN's mean masses were 8% off for the electrons of 12 semiconductors and 13% off for the holes of nine, which were mostly too light."}, "notes": ["A carrier's mass is the harmonic mean over directions.", "The distance to the next band is the least at one k-point, among the states within 0.1 eV of the edge.", "Spin–orbit coupling on its heavy atoms can change the masses markedly.", "Coordinates of k are in the reciprocal axes of the conventional cell."], "caution": "The crystal's structure or ground state is in some doubt; see the notes after the results.", "values": {"electron_mass_mₑ": 0.4, "electron_masses_by_direction_mₑ": {"along c": 0.3, "along a": 0.4, "along b": 0.63}, "electron_density_of_states_mass_mₑ": 0.68, "effective_density_of_conduction_states_at_300_K_per_cm3": 1.4e+19, "conduction_bottom_at": "near k = (0, 1, 0.13)", "distance_to_the_next_conduction_band_eV": 0.12, "hole_mass_mₑ": 0.89, "hole_masses_by_direction_mₑ": {"along c": 0.53, "along a": 0.7, "along b": 13}, "hole_density_of_states_mass_mₑ": 1.7, "effective_density_of_valence_states_at_300_K_per_cm3": 5.7e+19, "valence_top_at": "Γ", "distance_to_the_next_valence_band_eV": 0.06}, "structure": {"cell": {"a": 6.885, "b": 15.825, "c": 6.721}, "sites": [["Ca", "4a", 0, 0, 0.25], ["Ca", "8j", 0.2206, 0.3229, 0], ["Mg", "4b", 0.5, 0, 0.25], ["Sn", "8j", 0.24, 0.6217, 0]], "relaxed_in": "r²SCAN", "starting_structure": "a calculated one from the Alexandria database"}, "ground_state": {"method": "r²SCAN", "program": "dft", "energy_above_hull_meV_per_atom": 74, "magnetic_order": "none"}, "notes_on_the_results": {"notes": ["The remaining notes are on the crystal's structure and ground state.", "In r²SCAN, a gap as narrow as this crystal's is often half the real one, or less."]}, "run_times": {"this_property": ["r²SCAN single point with band energies (12 atoms, 64 k-points, bands at 32 k-points): 19 s on 4 vCPUs (AMD EPYC).", "r²SCAN single point with band energies, 5 runs (12 atoms, 64 k-points): from 16 s (bands at 259 k-points) to 23 s (bands at 202 k-points) on 16 vCPUs (AMD EPYC), summing to 99 s.", "BoltzTraP2, band interpolation and Boltzmann transport (12 atoms, 9 bands, 724 irreducible k-points): 21 s on 4 vCPUs (AMD EPYC).", "Together these used 29 vCPU-minutes."]}}